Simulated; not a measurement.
{"fragment": "SiH3Cl", "formula": "SiH3Cl", "covered_by": "iPr-amd*, 2 in the cell, or 1.3 a nm²", "abbreviations": {"iPr-amd": "N,N'-diisopropylacetamidinate, C8H17N2"}, "face": "NiSi(111)", "about": "Part of a network of reactions for the thermal atomic layer deposition of NiSi on itself. The slab was cut from the crystal at rev-vdW-DF2's lattice (a = 5.156, b = 3.364, c = 5.600 Å), and is 8.2 Å thick, with its lowest 57% of atoms held and Ni and Si outermost. In rev-vdW-DF2 it had the lowest surface energy, by only 1 to 3%, of 39 endings of 9 low-index faces that aren't polar, each in its smallest cell, at chemical potentials midway between those of the film's equilibria with its two neighbouring solids. In rev-vdW-DF2's tests of this slab with Cl, CO and an adatom, a finer k-mesh than the energies' moved an energy of adsorption by up to 0.01 eV (0.8%), a wider cell (where the site was the same) by 0.009 eV (0.7%), and more held layers by 0.03 eV (2.3%), where the percentages are of those energies' mean size.", "method": "Plane-wave PAW DFT in our DFT code. rev-vdW-DF2 made the structures and vibrations, from starts that learned potentials proposed, and r²SCAN+rVV10, optB88-vdW and RPBE are single points on those structures. optB88-vdW is close kin to rev-vdW-DF2, so their agreement shows little. RPBE has no dispersion, so it binds large fragments too weakly, to the slab and to each other. A star marks what is adsorbed. Energies are electronic, with no zero-point energy unless they say so. PET-MAD ran with D3 dispersion. The slab is Ni56Si64, with its lowest 68 atoms held, in a cell of 1.54 nm² by 27.5 Å, with a dipole correction. Its k-mesh is 2×2 shifted for structures and 3×3 shifted for energies, which are extrapolated from a Gaussian smearing of 0.2 eV. Each energy had a search for lower electronic states. rev-vdW-DF2's also tested for a magnet, and the other methods have spin only where it found one. In a bond or a structure the slab's atoms are marked (s) and the layer's (l), and z is from the slab's highest atom under the layer alone. Atoms count as bonded within 1.22 times the sum of their covalent radii plus 0.1 Å, and hollows of different stacking aren't told apart. Wavenumbers are with the slab held still, so by the reduced mass the stretch of a bond to one of its atoms is too low, by up to about half where that atom is much the lighter. The layer is held still too, so the stretch of a heavy atom's bond to one of its light atoms can be several times too low. The layer's copies are spectators, and whatever the equation names is added to them. Every structure has that same count, which stay whole on the slab but are arranged anew, and its energy is taken against the layer alone, as its own search arranged it, which needn't be the lowest way. What is added can squeeze the spectators into the rest of a small cell, which can cost more than on a wide face at this coverage. Only a metal atom that is added, bare or in a complex, may bond to spectators, and not if one of its ligands is their like. Any other bond to one counts as another species, and so as another step. Whether such a layer would form, or last at a process's temperature, isn't tested here.", "the_layer_alone_in_rev-vdW-DF2": {"copies_by_their_bonds": {"N to 1 Ni; N to 1 Si": 2}}, "known_errors": ["Against 9 binding energies of H, O and small molecules on Ru, Rh and Ir, derived from measurements, the mean absolute error was 0.33 eV (29% of the mean size) in rev-vdW-DF2, 0.49 (43%) in r²SCAN+rVV10, 0.33 (29%) in optB88-vdW and 0.29 (25%) in RPBE. In rev-vdW-DF2, all of them were too strong. RPBE's error is mostly that of NH₃ and two alkanes, which it binds too weakly or not at all. In rev-vdW-DF2, 7 differences between them of over 0.2 eV (0.61 on average) were 25% off, and 100% had the right sign. So rev-vdW-DF2 missed our pass mark (0.2 eV and 25%, with differences under 50% off and 85% right in sign). Trends between faces are barely tested. No measured case had a halogen, a precursor or a large ligand, or was on Mo or a compound.", "That check is of clean faces. Among spectators only two values were checked, water's binding among O on Ru and CO's barrier to burning among O on Rh (with 0.44 of a layer, against the measured 0.5), and the mean absolute error was 0.18 eV (20% of the mean size) in rev-vdW-DF2, 0.33 (37%) in r²SCAN+rVV10, 0.18 (21%) in optB88-vdW and 0.27 (30%) in RPBE. These are too few for a pass.", "A lower arrangement may exist. A fragment that is no step's reactant has seldom had such a start.", "Of 161 random states and tops on covered faces, a search twice as long from another seed found one lower by over 0.1 eV for 29 (18%), by 1.12 eV at most, and only a higher one for 25. It found one for 1 of the 2 that had none.", "In 14 random cases with no spin in the narrower cells, VASP's r²SCAN+rVV10 gave the saddles' heights over their two ends within 0.008 eV of this program's on average (1.0% of their mean size), and 0.04 eV at worst."], "search": "The learned potential PET-MAD relaxed 56 starts, and then 48 changes to the lowest. The starts brought the free molecule down onto the layer or into a hole in it, or took its poses from the clean face, so a lower form may lie behind a barrier. Some were set aside, as it broke up (3 starts); a spectator broke up (1 start). Another learned potential relaxed the lowest again. DFT relaxed 5 of the proposed structures.", "reaction": "SiH3Cl(g) → SiH3Cl*", "its_energy_eV": {"covered": {"rev-vdW-DF2": -0.48, "r²SCAN+rVV10": -0.48, "optB88-vdW": -0.6, "RPBE": 0.15, "range": "0.75 eV, 175% of their mean size (0.12 eV without RPBE)", "signs": "differ, but only by RPBE's"}, "clean": {"rev-vdW-DF2": -0.35, "r²SCAN+rVV10": -0.37, "optB88-vdW": -0.41, "RPBE": 0.18}}, "rise_from_the_clean_face_eV": {"rev-vdW-DF2": -0.13, "r²SCAN+rVV10": -0.12, "optB88-vdW": -0.18, "RPBE": -0.03, "range": "0.15 eV, 130% of their mean size (0.06 eV without RPBE)", "signs": "too near zero to tell"}, "entrance": "PET-MAD pressed the molecule through the layer onto the slab and lifted it off in several ways, and DFT relaxed only the highest point of the lowest one or two, with the height of its centre held and springs that keep its bonds from stretching far, which can raise it. A point whose layer then moved by over 0.8 Å is passed over, so the easiest way in may be lower. It lay 6.7 Å from the slab, and at -0.16 eV against the free molecule in rev-vdW-DF2. So no clear barrier over the gas was seen, but the potential may hide one further in.", "in_rev-vdW-DF2": {"bonded": "it lies clear of the slab", "bonded_on_the_clean_face": "no bond to the slab", "bonds_to_the_slab_Å": "none, and the nearest contact is 2.95 Å", "own_bonds_Å": {"Si1–H2": 1.49, "Si1–H3": 1.49, "Si1–H4": 1.49, "Si1–Cl5": 2.1}, "bader_charge_e": -0.08, "bader_charges_e": {"Si1": 2.65, "H2": -0.65, "H3": -0.65, "H4": -0.65, "Cl5": -0.77}, "work_function_eV": {"the_layer_alone": 3.34, "with_it": 3.67}, "wavenumbers_cm-1": "21 27 46 83 98 205 478 635 654 846 871 906 2159 2179 2199", "to_the_nearest_spectators_Å": ["H3–H(l) 2.49", "Si1–H(l) 3.28"], "structure_Å": "Si1 0.00 0.00 3.19; H2 -1.27 -0.53 3.76; H3 0.77 -1.06 2.50; H4 -0.23 1.20 2.34; Cl5 1.17 0.65 4.80; H(l) 3.17 -1.75 2.48; H(l) -2.85 1.32 2.24"}, "notes": ["Some of the clean face's values are from a cell of another width."], "doubts": ["Some of these results are doubtful; see the notes after them."], "notes_on_the_results": {"doubts": ["In rev-vdW-DF2 1 of 5 starts of SiH3Cl* didn't stay as they were. The lowest of those became SiH2Cl* + H*, 0.39 eV above the given state, which may be short-lived."]}, "run_times": ["a search for a fragment's layers with the learned potential PET-MAD (228 atoms): 4,192 s on 16 vCPUs (AMD EPYC).", "anneals by molecular dynamics, and relaxations with a learned potential, and not DFT (174 atoms): 88 s on one shared H100.", "relaxations with a learned potential, and not DFT, 2 runs (174 to 179 atoms): 2 s each on one shared H100.", "rev-vdW-DF2 relaxation of a slab in our DFT code, 9 runs (174 to 179 atoms): 318 to 653 s each on 16 vCPUs (AMD EPYC, Intel Xeon).", "rev-vdW-DF2 single point on a slab in our DFT code, with a search for lower electronic states, 6 runs (174 to 179 atoms): 58 to 1,393 s each on 16 vCPUs (AMD EPYC, Intel Xeon).", "a search for a fragment's poses with the learned potential PET-MAD (125 atoms): 343 s on 16 vCPUs (AMD EPYC).", "a search for a fragment's poses among spectators with the learned potential PET-MAD (179 atoms): 1,665 s on 16 vCPUs (AMD EPYC).", "r²SCAN+rVV10 single point on a slab in our DFT code, with a search for lower electronic states, 4 runs (174 to 179 atoms): 318 to 544 s each on 16 vCPUs (AMD EPYC).", "optB88-vdW single point on a slab in our DFT code, with a search for lower electronic states, 4 runs (174 to 179 atoms): 84 to 210 s each on 16 vCPUs (AMD EPYC, Intel Xeon).", "RPBE single point on a slab in our DFT code, with a search for lower electronic states, 4 runs (174 to 179 atoms): 100 to 210 s each on 16 vCPUs (AMD EPYC, Intel Xeon).", "rev-vdW-DF2 force constants of an adsorbate by finite differences in our DFT code (179 atoms): 937 s on 16 vCPUs (AMD EPYC).", "rev-vdW-DF2 relaxation with a molecule's height held in our DFT code, with the learned potential PET-MAD choosing the steps, 2 runs (179 atoms): 145 to 506 s each on 16 vCPUs (AMD EPYC, Intel Xeon)."]}